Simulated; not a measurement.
{"formula": "Ca3MnN3", "space_group": "Cmcm", "property": "refractive index and optical absorption", "method": {"name": "r²SCAN by independent particles, moved to HSE06's gap, without excitons, local fields, phonons or spin–orbit coupling", "program": "dft", "known_error": "We have no test on magnets, and in our tests on 54 other crystals with direct gaps over 1.2 eV, it missed the refractive index measured below the gap by 3% on average."}, "notes": ["HSE06 can hold up moments and open a false gap in a compound that is really a metal, as many with one d electron or a mixed valence are.", "The onsets share the error of HSE06's gap. In our tests on 44 magnetic insulators of 3d metals, HSE06 missed the measured gap, mostly an edge of absorption, by 0.7 eV on average, and was usually too wide.", "Coordinates of k are in the reciprocal axes of the conventional cell.", "The remaining notes are on the crystal's structure and ground state.", "r²SCAN can choose the wrong magnetic order, or give one to a crystal that really has none."], "caution": "Some of these results are doubtful; see the notes after them.", "structure": {"cell": {"a": 8.337, "b": 10.183, "c": 5.012}, "sites": [["Ca", "4c", 0, 0.1078, 0.25], ["Ca", "8g", 0.2123, 0.384, 0.25], ["Mn", "4c", 0, 0.6995, 0.25], ["N", "4c", 0, 0.8745, 0.25], ["N", "8g", 0.1921, 0.6255, 0.25]], "relaxed_in": "r²SCAN", "starting_structure": "a calculated one from the Materials Project"}, "values": {"refractive_index_at_long_wavelengths": 2.58, "electronic_permittivity": 6.66, "refractive_index_at_589_nm": 3.04, "refractive_index_at_589_nm_by_polarisation": {"along a": 3.07, "along b": 2.77, "along c": 3.29}, "birefringence_at_long_wavelengths": 0.153, "birefringence_at_589_nm": 0.523, "abbe_number": null, "onset_of_direct_absorption_at_1_per_μm_eV": 1.97, "onset_above_band_gap_eV": 0.43, "onset_of_direct_absorption_at_10_per_μm_eV": 2.35, "direct_absorption_at_589_nm_per_μm": 4.3, "efficiency_of_an_ideal_solar_cell_0.5_μm_thick_by_direct_absorption_percent": 17.7}, "ground_state": {"method": "r²SCAN", "program": "dft", "energy_above_hull_meV_per_atom": 0, "magnetic_order": "antiferromagnetic"}, "notes_on_the_results": {"notes": ["Every transition is moved up by 1.05 eV, which makes the least direct gap 1.76 eV, as in HSE06. The band gap in HSE06 is 1.54 eV, and without phonons nothing is absorbed between the two.", "The transition across r²SCAN's least direct gap, at a point near k = (0.53, 0, 0), is forbidden or nearly so: its Kane energy 2|p|²/m is under 0.01 eV. No transition at that point up to 3.0 eV higher has a mean Kane energy of 1 eV.", "Some polarisation reaches 1 per μm at 1.95 eV, and at 2.34 eV all of them do, a spread of 0.39 eV. By axis, it is first reached at 2.31 eV along a, 2.34 eV along b and 1.95 eV along c.", "Up to 9 eV, the mean ε₂, smoothed, has 5 peaks, of which the lowest in energy and the most prominent are 5.6 at 2.5 eV, 6.3 at 3.6 eV, 7.1 at 5.1 eV and 6.5 at 5.9 eV.", "Light of 589 nm lies above the direct gap, so the index there is the real part of a complex one, which we haven't tested and which can change fast with the wavelength. The mean index doesn't rise from 656 nm to 486, where it is 2.96 and 2.82, so it has no Abbe number.", "Sunlight (AM1.5G) offers 27.8 mA/cm² above the band gap of 1.54 eV, of which a film 500 nm thick on a mirror, with no reflection at its front, absorbs 15.7. With only the radiative loss of a perfect absorber with that gap, a film's efficiency would be 17.7%. That is as uncertain as the absorption near the edge.", "The shift exceeds the gap that it corrects, so the strength of the absorption near the edge is uncertain. Where that absorption is strong, the index is uncertain too, even at long wavelengths. In a magnet one shift for all transitions is crude, and those within an ion's own shell, which colour many such crystals, are missing.", "The remaining notes are on the crystal's structure and ground state.", "Without a U, the gap in r²SCAN of a compound with moments on an open d shell can be several times too narrow."]}, "run_times": {"this_property": ["HSE06 single point with band energies (14 atoms, 36 k-points, bands at 2 k-points, spin-polarised): 3.1 min on 16 vCPUs (Intel Xeon).", "r²SCAN single point with independent-particle optics, 2 runs (14 atoms, 192 k-points, spin-polarised): 47 s (1 k-point for the optics, 59 empty bands) and 10 min (85 empty bands) on 16 vCPUs (AMD EPYC).", "Together these used 3.7 vCPU-hours."]}}